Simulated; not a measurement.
{"series": "a molecule that takes the H off one passivated site (at H107, a dangling bond on As, backed by two Ga and one Al) in a stack of Al₂O₃ on As-terminated GaAs(001), by the molecule", "what_changes": "the molecule", "about": "These values are gathered from the members' own records, and the series may have further members that aren't given here. A pair of members is compared in the methods that have both. The methods disagree on it if two put it in opposite orders, each by more than any stated margin, and it's otherwise too close to tell if one is within that margin. Signs are counted likewise. A percentage is null where the mean size is within the margin. Agreement between methods doesn't show that they're right.", "quantities": [{"quantity": "the barrier from the start, in eV", "methods_and_checks": ["Plane-wave PAW DFT, with waves that fade out about a cutoff of 510 eV and end at 561, the one k-point (¼, ¼, ¼) and 0.01 eV of Gaussian smearing. A learned potential proposed each route, and r²SCAN and HSE06 each relaxed its ends and its elastic band, unless a member's note says otherwise. The other hybrids are single points on HSE06's path, and the other functionals on r²SCAN's. Each member has its own lowest route, so the partner atoms can differ, as well as what the series changes. A route has a start and an end. Each is this route's own local minimum, with the reactants or the products side by side, and their lowest form can lie well under it. Against 10 measured activation energies of H₂'s reaction with dangling bonds and of the H's loss, with zero-point terms, HSE06 was 0.35 eV off on average (16% of their size). That missed our marks, but beat predicting no change between like cases. The others' mean misses were: HISS 0.36 eV (17%), r²SCAN 0.39 eV (18%). At the Si and Ge of a channel, its barriers counted from H₂ in the gas were on average 0.33 eV too low (21%), and its energies to free an H atom 0.48 eV too high (18%). Some of the measured barriers count from H₂ dissolved in the oxide, which could move that first error by 0.1 eV (6%) either way. Those are all in Si, SiGe, SiC or SiO₂, and no other material's, passivant's or step's energy was checked. On Al₂O₃ on As-terminated GaAs(001): Its faces' As was allowed to bond to the film's metal but not to O, which sets a large dipole. Eight As atoms there are threefold. In HSE06 the film's bands, and probably its defects' levels with them, lie 1.0 eV lower against the channel than on a cation-terminated (001) face, and the barrier for electrons is 0.4 eV in place of 1.4. Measured barriers are nearer the latter."], "members": [{"member": "H₂", "note": "In HSE06 the path passes a well of at least 0.24 eV, so it is more than one step, and only one of its tops was climbed.", "HSE06": 1.51, "HISS": 1.59, "r²SCAN": 1.53, "r²SCAN+rVV10": 1.57, "RPBE": 1.49}, {"member": "H₂O", "note": "In HSE06 the path passes a well of at least 0.87 eV, so it is more than one step, and only one of its tops was climbed. In r²SCAN the path passes a well of at least 0.75 eV, so it is more than one step, and only one of its tops was climbed.", "HSE06": 2.65, "HISS": 2.87, "r²SCAN": 2.67, "r²SCAN+rVV10": 2.65, "RPBE": 2.27}], "agreement": {"margin": 0.05, "all methods": {"on_each_member's_sign": {"agree": 2, "disagree": 0}, "on_each_pair's_order": {"agree": 1, "disagree": 0}}, "HISS against HSE06": {"on_each_member's_sign": {"agree": 2, "disagree": 0}, "on_each_pair's_order": {"agree": 1, "disagree": 0}, "mean_difference": 0.15, "mean_absolute_difference_as_percent_of_the_mean_size": 7.2, "mean_absolute_difference_in_changes_between_members_as_percent_of_their_mean_size": 12.3}, "r²SCAN against HSE06": {"on_each_member's_sign": {"agree": 2, "disagree": 0}, "on_each_pair's_order": {"agree": 1, "disagree": 0}, "mean_difference": 0.02, "mean_absolute_difference_as_percent_of_the_mean_size": 1.0, "mean_absolute_difference_in_changes_between_members_as_percent_of_their_mean_size": 0.0}, "r²SCAN+rVV10 against HSE06": {"on_each_member's_sign": {"agree": 2, "disagree": 0}, "on_each_pair's_order": {"agree": 1, "disagree": 0}, "mean_difference": 0.03, "mean_absolute_difference_as_percent_of_the_mean_size": 1.4, "mean_absolute_difference_in_changes_between_members_as_percent_of_their_mean_size": 5.3}, "RPBE against HSE06": {"on_each_member's_sign": {"agree": 2, "disagree": 0}, "on_each_pair's_order": {"agree": 1, "disagree": 0}, "mean_difference": -0.2, "mean_absolute_difference_as_percent_of_the_mean_size": 9.6, "mean_absolute_difference_in_changes_between_members_as_percent_of_their_mean_size": 31.6}}}, {"quantity": "the reverse barrier, in eV", "methods_and_checks": ["Plane-wave PAW DFT, with waves that fade out about a cutoff of 510 eV and end at 561, the one k-point (¼, ¼, ¼) and 0.01 eV of Gaussian smearing. A learned potential proposed each route, and r²SCAN and HSE06 each relaxed its ends and its elastic band, unless a member's note says otherwise. The other hybrids are single points on HSE06's path, and the other functionals on r²SCAN's. Each member has its own lowest route, so the partner atoms can differ, as well as what the series changes. A route has a start and an end. Each is this route's own local minimum, with the reactants or the products side by side, and their lowest form can lie well under it. Against 10 measured activation energies of H₂'s reaction with dangling bonds and of the H's loss, with zero-point terms, HSE06 was 0.35 eV off on average (16% of their size). That missed our marks, but beat predicting no change between like cases. The others' mean misses were: HISS 0.36 eV (17%), r²SCAN 0.39 eV (18%). At the Si and Ge of a channel, its barriers counted from H₂ in the gas were on average 0.33 eV too low (21%), and its energies to free an H atom 0.48 eV too high (18%). Some of the measured barriers count from H₂ dissolved in the oxide, which could move that first error by 0.1 eV (6%) either way. Those are all in Si, SiGe, SiC or SiO₂, and no other material's, passivant's or step's energy was checked. On Al₂O₃ on As-terminated GaAs(001): Its faces' As was allowed to bond to the film's metal but not to O, which sets a large dipole. Eight As atoms there are threefold. In HSE06 the film's bands, and probably its defects' levels with them, lie 1.0 eV lower against the channel than on a cation-terminated (001) face, and the barrier for electrons is 0.4 eV in place of 1.4. Measured barriers are nearer the latter."], "members": [{"member": "H₂", "note": "In HSE06 the path passes a well of at least 0.24 eV, so it is more than one step, and only one of its tops was climbed.", "HSE06": 1.7, "HISS": 1.78, "r²SCAN": 1.71, "r²SCAN+rVV10": 1.74, "RPBE": 1.66}, {"member": "H₂O", "note": "In HSE06 the path passes a well of at least 0.87 eV, so it is more than one step, and only one of its tops was climbed. In r²SCAN the path passes a well of at least 0.75 eV, so it is more than one step, and only one of its tops was climbed.", "HSE06": 2.82, "HISS": 3.05, "r²SCAN": 2.9, "r²SCAN+rVV10": 2.88, "RPBE": 2.58}], "agreement": {"margin": 0.05, "all methods": {"on_each_member's_sign": {"agree": 2, "disagree": 0}, "on_each_pair's_order": {"agree": 1, "disagree": 0}}, "HISS against HSE06": {"on_each_member's_sign": {"agree": 2, "disagree": 0}, "on_each_pair's_order": {"agree": 1, "disagree": 0}, "mean_difference": 0.155, "mean_absolute_difference_as_percent_of_the_mean_size": 6.9, "mean_absolute_difference_in_changes_between_members_as_percent_of_their_mean_size": 13.4}, "r²SCAN against HSE06": {"on_each_member's_sign": {"agree": 2, "disagree": 0}, "on_each_pair's_order": {"agree": 1, "disagree": 0}, "mean_difference": 0.045, "mean_absolute_difference_as_percent_of_the_mean_size": 2.0, "mean_absolute_difference_in_changes_between_members_as_percent_of_their_mean_size": 6.3}, "r²SCAN+rVV10 against HSE06": {"on_each_member's_sign": {"agree": 2, "disagree": 0}, "on_each_pair's_order": {"agree": 1, "disagree": 0}, "mean_difference": 0.05, "mean_absolute_difference_as_percent_of_the_mean_size": 2.2, "mean_absolute_difference_in_changes_between_members_as_percent_of_their_mean_size": 1.8}, "RPBE against HSE06": {"on_each_member's_sign": {"agree": 2, "disagree": 0}, "on_each_pair's_order": {"agree": 1, "disagree": 0}, "mean_difference": -0.14, "mean_absolute_difference_as_percent_of_the_mean_size": 6.2, "mean_absolute_difference_in_changes_between_members_as_percent_of_their_mean_size": 17.9}}}, {"quantity": "the reaction energy, in eV", "methods_and_checks": ["Plane-wave PAW DFT, with waves that fade out about a cutoff of 510 eV and end at 561, the one k-point (¼, ¼, ¼) and 0.01 eV of Gaussian smearing. A learned potential proposed each route, and r²SCAN and HSE06 each relaxed its ends and its elastic band, unless a member's note says otherwise. The other hybrids are single points on HSE06's path, and the other functionals on r²SCAN's. Each member has its own lowest route, so the partner atoms can differ, as well as what the series changes. A route has a start and an end. Each is this route's own local minimum, with the reactants or the products side by side, and their lowest form can lie well under it. Against 10 measured activation energies of H₂'s reaction with dangling bonds and of the H's loss, with zero-point terms, HSE06 was 0.35 eV off on average (16% of their size). That missed our marks, but beat predicting no change between like cases. The others' mean misses were: HISS 0.36 eV (17%), r²SCAN 0.39 eV (18%). At the Si and Ge of a channel, its barriers counted from H₂ in the gas were on average 0.33 eV too low (21%), and its energies to free an H atom 0.48 eV too high (18%). Some of the measured barriers count from H₂ dissolved in the oxide, which could move that first error by 0.1 eV (6%) either way. Those are all in Si, SiGe, SiC or SiO₂, and no other material's, passivant's or step's energy was checked. On Al₂O₃ on As-terminated GaAs(001): Its faces' As was allowed to bond to the film's metal but not to O, which sets a large dipole. Eight As atoms there are threefold. In HSE06 the film's bands, and probably its defects' levels with them, lie 1.0 eV lower against the channel than on a cation-terminated (001) face, and the barrier for electrons is 0.4 eV in place of 1.4. Measured barriers are nearer the latter."], "members": [{"member": "H₂", "note": "In HSE06 the path passes a well of at least 0.24 eV, so it is more than one step, and only one of its tops was climbed.", "HSE06": -0.19, "HISS": -0.19, "r²SCAN": -0.18, "r²SCAN+rVV10": -0.17, "RPBE": -0.17}, {"member": "H₂O", "note": "In HSE06 the path passes a well of at least 0.87 eV, so it is more than one step, and only one of its tops was climbed. In r²SCAN the path passes a well of at least 0.75 eV, so it is more than one step, and only one of its tops was climbed.", "HSE06": -0.18, "HISS": -0.18, "r²SCAN": -0.22, "r²SCAN+rVV10": -0.23, "RPBE": -0.31}], "agreement": {"margin": 0.05, "all methods": {"on_each_member's_sign": {"agree": 2, "disagree": 0}, "on_each_pair's_order": {"agree": 0, "disagree": 0, "too_close_to_tell": 1}}, "HISS against HSE06": {"on_each_member's_sign": {"agree": 2, "disagree": 0}, "on_each_pair's_order": {"agree": 0, "disagree": 0, "too_close_to_tell": 1}, "mean_difference": 0.0, "mean_absolute_difference_as_percent_of_the_mean_size": 0.0, "mean_absolute_difference_in_changes_between_members_as_percent_of_their_mean_size": null}, "r²SCAN against HSE06": {"on_each_member's_sign": {"agree": 2, "disagree": 0}, "on_each_pair's_order": {"agree": 0, "disagree": 0, "too_close_to_tell": 1}, "mean_difference": -0.015, "mean_absolute_difference_as_percent_of_the_mean_size": 13.5, "mean_absolute_difference_in_changes_between_members_as_percent_of_their_mean_size": null}, "r²SCAN+rVV10 against HSE06": {"on_each_member's_sign": {"agree": 2, "disagree": 0}, "on_each_pair's_order": {"agree": 0, "disagree": 0, "too_close_to_tell": 1}, "mean_difference": -0.015, "mean_absolute_difference_as_percent_of_the_mean_size": 18.9, "mean_absolute_difference_in_changes_between_members_as_percent_of_their_mean_size": null}, "RPBE against HSE06": {"on_each_member's_sign": {"agree": 2, "disagree": 0}, "on_each_pair's_order": {"agree": 0, "disagree": 0, "too_close_to_tell": 1}, "mean_difference": -0.055, "mean_absolute_difference_as_percent_of_the_mean_size": 40.5, "mean_absolute_difference_in_changes_between_members_as_percent_of_their_mean_size": null}}}, {"quantity": "the top's height over the separated reactants, with the site neutral, any molecule in the gas and any carrier at the band edge of GaAs, in eV", "methods_and_checks": ["Plane-wave PAW DFT, with waves that fade out about a cutoff of 510 eV and end at 561, the one k-point (¼, ¼, ¼) and 0.01 eV of Gaussian smearing. A learned potential proposed each route, and r²SCAN and HSE06 each relaxed its ends and its elastic band, unless a member's note says otherwise. The other hybrids are single points on HSE06's path, and the other functionals on r²SCAN's. Each member has its own lowest route, so the partner atoms can differ, as well as what the series changes. A route has a start and an end. Each is this route's own local minimum, with the reactants or the products side by side, and their lowest form can lie well under it. Against 10 measured activation energies of H₂'s reaction with dangling bonds and of the H's loss, with zero-point terms, HSE06 was 0.35 eV off on average (16% of their size). That missed our marks, but beat predicting no change between like cases. The others' mean misses were: HISS 0.36 eV (17%), r²SCAN 0.39 eV (18%). At the Si and Ge of a channel, its barriers counted from H₂ in the gas were on average 0.33 eV too low (21%), and its energies to free an H atom 0.48 eV too high (18%). Some of the measured barriers count from H₂ dissolved in the oxide, which could move that first error by 0.1 eV (6%) either way. Those are all in Si, SiGe, SiC or SiO₂, and no other material's, passivant's or step's energy was checked. On Al₂O₃ on As-terminated GaAs(001): Its faces' As was allowed to bond to the film's metal but not to O, which sets a large dipole. Eight As atoms there are threefold. In HSE06 the film's bands, and probably its defects' levels with them, lie 1.0 eV lower against the channel than on a cation-terminated (001) face, and the barrier for electrons is 0.4 eV in place of 1.4. Measured barriers are nearer the latter."], "members": [{"member": "H₂", "note": "In HSE06 the path passes a well of at least 0.24 eV, so it is more than one step, and only one of its tops was climbed.", "HSE06": 1.91, "HISS": 1.89, "r²SCAN": 1.86, "r²SCAN+rVV10": 1.78, "RPBE": 2.25}, {"member": "H₂O", "note": "In HSE06 the path passes a well of at least 0.87 eV, so it is more than one step, and only one of its tops was climbed. In r²SCAN the path passes a well of at least 0.75 eV, so it is more than one step, and only one of its tops was climbed.", "HSE06": 2.82, "HISS": 2.86, "r²SCAN": 2.58, "r²SCAN+rVV10": 2.35, "RPBE": 3.26}], "agreement": {"margin": 0.05, "all methods": {"on_each_member's_sign": {"agree": 2, "disagree": 0}, "on_each_pair's_order": {"agree": 1, "disagree": 0}}, "HISS against HSE06": {"on_each_member's_sign": {"agree": 2, "disagree": 0}, "on_each_pair's_order": {"agree": 1, "disagree": 0}, "mean_difference": 0.01, "mean_absolute_difference_as_percent_of_the_mean_size": 1.3, "mean_absolute_difference_in_changes_between_members_as_percent_of_their_mean_size": 6.6}, "r²SCAN against HSE06": {"on_each_member's_sign": {"agree": 2, "disagree": 0}, "on_each_pair's_order": {"agree": 1, "disagree": 0}, "mean_difference": -0.145, "mean_absolute_difference_as_percent_of_the_mean_size": 6.1, "mean_absolute_difference_in_changes_between_members_as_percent_of_their_mean_size": 20.9}, "r²SCAN+rVV10 against HSE06": {"on_each_member's_sign": {"agree": 2, "disagree": 0}, "on_each_pair's_order": {"agree": 1, "disagree": 0}, "mean_difference": -0.3, "mean_absolute_difference_as_percent_of_the_mean_size": 12.7, "mean_absolute_difference_in_changes_between_members_as_percent_of_their_mean_size": 37.4}, "RPBE against HSE06": {"on_each_member's_sign": {"agree": 2, "disagree": 0}, "on_each_pair's_order": {"agree": 1, "disagree": 0}, "mean_difference": 0.39, "mean_absolute_difference_as_percent_of_the_mean_size": 16.5, "mean_absolute_difference_in_changes_between_members_as_percent_of_their_mean_size": 11.0}}}]}